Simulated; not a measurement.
{"formula": "C3H12N12O3", "space_group": "P-1", "property": "band gap", "method": {"name": "HSE06, without phonons or spin–orbit coupling, but for the values that name the coupling", "program": "dft", "known_error": "In our tests on crystals of molecules or rare-gas atoms, HSE06's gap was 2 to 4.6 eV narrower than our G₀W₀'s and 3.8 narrower than one measured band gap, though 0.3 above one edge of absorption."}, "notes": ["Coordinates of k are in the reciprocal axes of the conventional cell."], "values": {"band_gap_eV": 4.5, "gap_type": "indirect", "valence_top_at": "zone-boundary point k = (0, 0, 0.5)", "conduction_bottom_at": "Γ", "least_direct_gap_eV": 4.58, "least_direct_gap_at": "zone-boundary point k = (0, 0, 0.5)", "band_gap_with_spin_orbit_eV": 4.49}, "structure": {"cell": {"a": 6.704, "b": 7.78, "c": 10.462, "alpha": 105.24, "beta": 97.61, "gamma": 98.4}, "sites": [["C", "2i", 0.0285, -0.0048, 0.1814], ["C", "2i", 0.263, 0.1207, 0.5192], ["C", "2i", 0.2618, 0.5313, 0.66], ["H", "2i", 0.0663, 0.2437, 0.7804], ["H", "2i", 0.1788, 0.8657, 0.8769], ["H", "2i", 0.1749, -0.0124, 0.5095], ["H", "2i", 0.1897, 0.3803, 0.2177], ["H", "2i", 0.2091, 0.285, 0.0592], ["H", "2i", 0.2673, 0.7104, 0.162], ["H", "2i", 0.2789, 0.7766, 0.328], ["H", "2i", 0.3312, 0.1053, 0.2008], ["H", "2i", 0.3583, 0.1753, 0.6185], ["H", "2i", 0.3522, 0.1161, 0.4392], ["H", "2i", 0.3879, 0.0004, 0.7572], ["H", "2i", 0.4334, 0.1457, 0.9095], ["O", "2i", 0.1096, 0.2328, 0.5064], ["O", "2i", 0.2691, 0.5213, 0.9844], ["O", "2i", 0.4093, 0.7354, 0.9075], ["N", "2i", 0.0584, 0.853, 0.2246], ["N", "2i", 0.1618, 0.9837, 0.8566], ["N", "2i", 0.1379, 0.2696, 0.1364], ["N", "2i", 0.1845, 0.1173, 0.1726], ["N", "2i", 0.2007, 0.4086, 0.5359], ["N", "2i", 0.229, 0.4703, 0.7667], ["N", "2i", 0.2342, 0.4869, 0.4397], ["N", "2i", 0.2572, 0.8153, 0.2422], ["N", "2i", 0.3056, 0.5799, 0.8885], ["N", "2i", 0.326, 0.0875, 0.8245], ["N", "2i", 0.314, 0.6544, 0.5024], ["N", "2i", 0.3358, 0.6886, 0.6381]], "relaxed_in": "r²SCAN+rVV10", "starting_structure": "a measured one from the Crystallography Open Database"}, "ground_state": {"method": "r²SCAN+rVV10", "program": "dft", "energy_above_hull_meV_per_atom": 450, "band_gap_eV": 3.52, "magnetic_order": "none"}, "notes_on_the_results": {"notes": ["The gap with spin–orbit coupling is HSE06's, less the 0.01 eV that the coupling takes from the gap in r²SCAN on this structure.", "The remaining notes are on the crystal's structure and ground state.", "Its volume ends 7% smaller than in the measured structure from which it began. The calculation leaves out thermal and zero-point expansion.", "Another structure of this formula, a measured one (COD 7051677) in space group P-1 too, made of separate CH₆ON₃, C₂N₁₀ and H₂O groups, lies 233 meV per atom below the crystal."]}, "run_times": {"this_property": ["HSE06 single point with band energies (60 atoms, 12 k-points, bands at 8 k-points): 23 s on 16 vCPUs (AMD EPYC).", "r²SCAN single point, 2 runs (60 atoms): 5 s (24 k-points) and 11 s (84 k-points) on 16 vCPUs (AMD EPYC).", "r²SCAN single point with band energies, 2 runs (60 atoms, 24 k-points): 32 s (bands at 107 k-points) and 54 s (bands at 75 k-points) on 16 vCPUs (Intel Xeon).", "r²SCAN+SOC single point with band energies (60 atoms, 24 k-points, with a search for the band edges over many further k-points): 24 s on 16 vCPUs (AMD EPYC).", "Together these used 40 vCPU-minutes.", "Of these, the runs added for a study of the band edges with spin–orbit coupling (methods run: r²SCAN, r²SCAN+SOC) used 34 vCPU-minutes.", "A calculation may also rest on runs that weren't added for it."]}}